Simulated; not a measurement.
{"formula": "Ca2TeI2", "space_group": "R-3m", "property": "spin–orbit splittings at the band edges", "method": {"name": "r²SCAN with spin–orbit coupling", "program": "dft", "known_error": "In our tests on 11 semiconductors with no atom heavier than tellurium, r²SCAN's split-off energies were typically 5% under the measured ones (in Carrier and Wei, arXiv:cond-mat/0403409), while its gaps are usually too narrow, and its spin splittings have had only one test against measurement (Sakano et al., arXiv:1205.3005)."}, "notes": ["The bands, and so the gap, were made self-consistent with spin–orbit coupling, with no atom moved.", "The crystal has an inversion, which with time reversal keeps every level twofold, so no band's spins are split.", "Coordinates of k are in the reciprocal axes of the conventional cell.", "The remaining notes are on the crystal's structure and ground state.", "The gap in r²SCAN+rVV10 is typically 20 to 30% too narrow, by our tests.", "With spin–orbit coupling a gap in r²SCAN+rVV10 is usually too narrow, so it needn't be nearer the real one than the gap without."], "structure": {"cell": {"a": 4.477, "c": 31.881}, "sites": [["Ca", "6c", 0, 0, 0.3912], ["Te", "3a", 0, 0, 0], ["I", "6c", 0, 0, 0.2203]], "relaxed_in": "r²SCAN+rVV10", "starting_structure": "a calculated one, made by putting other elements into a structure from the Materials Project or the Crystallography Open Database and relaxing it with the learned potential PET-OMat"}, "values": {"r²SCAN_gap_without_the_coupling_eV": 2.97, "r²SCAN_gap_with_the_coupling_eV": 2.69, "valence_top_at": "Γ", "conduction_bottom_at": "zone-boundary point k = (0, 0.5, 1)", "valence_split_off_energy_eV": 0.82, "valence_spin_splitting_meV": 0, "valence_spin_splitting_coefficient_α_eV_Å": 0, "conduction_spin_splitting_meV": 0, "conduction_spin_splitting_coefficient_α_eV_Å": 0}, "ground_state": {"method": "r²SCAN+rVV10", "program": "dft", "energy_above_hull_meV_per_atom": 1, "magnetic_order": "none"}, "notes_on_the_results": {"notes": ["Without the coupling, the valence edge at Γ has three levels within 115 meV. With it, the second pair of levels there lies 68 meV lower than the first, and the third 860 meV lower. That fits one threefold level which the crystal field has split, with a split-off energy of 821 meV, though the levels' orbitals weren't examined.", "Without the coupling, the conduction edge isn't a threefold level that lies clear of the other bands, so it gets no split-off energy."]}, "run_times": {"this_property": ["r²SCAN single point, 2 runs (5 atoms): 7 s (50 k-points) and 12 s (338 k-points) on 4 vCPUs (AMD EPYC).", "r²SCAN single point with band energies, 2 runs (5 atoms, 50 k-points): 10 s (bands at 20 k-points) and 11 s (bands at 49 k-points) on 4 vCPUs (AMD EPYC).", "r²SCAN+SOC single point with band energies (5 atoms, 50 k-points, with a search for the band edges over many further k-points): 10 s on 16 vCPUs (AMD EPYC).", "Together these used 5.3 vCPU-minutes."]}}